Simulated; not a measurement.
{"material": "amorphous C₄₉N₂₈Si₂₃ at 2.348 g/cm³", "family": "covalent amorphous films", "design": {"base": "C", "second": "N", "second_percent": 28, "third": "Si", "third_percent": 23, "fourth": null, "fourth_percent": 0, "packing": 74}, "nominal_atomic_percent": {"C": 49.0, "N": 28.0, "Si": 23.0}, "method": "One cell of this glass, which learned potentials quenched from the melt and DFT then relaxed. One cell's values scatter about the glass's. Springs hindered gas molecules from forming while it was hot, and where there is Si they also hinder any O from bonding to C or H. The density is an input. So fast a quench leaves far more dangling bonds than a real film has, and the composition may really crystallise or unmix. VASP then calculated the cells in r²SCAN+rVV10 at one k-point, without spin. A learned potential proposes how the ions follow a strain or a field, and directions in which it slides are pinned. That can leave one cell's modulus a fifth too high. The moduli are Voigt's averages, an upper bound. Neighbours are counted within 0.4 Å of the sum of their covalent radii but not across four-membered rings, and their means are over the atoms other than hydrogen. The mean bond length averages each kind of bond's median, and leaves out bonds to hydrogen. The formation energy is from the elements' crystals and molecules, with no correction. The electrons' responses are plain r²SCAN's. The spectrum is of independent electrons on a finer mesh, with the empty bands raised by HSE06's shift. The index is at 633 nm, from ε∞ in a finite field, with that spectrum's dispersion.", "check_against_measurements": {"summary": "Against measurements on deposited films, at their measured densities, this method's mean error, and its root-mean-square error in a change, were: Young's modulus 15% high and 31% (9 cases, and 4 with no value); index 31% high and 76% (10 cases, and 7 with no value); dielectric constant κ 4% low and 23% (13 cases, and 1 with no value). Over amorphous materials of all sorts, they were 1% high and 2% for 50 bond lengths, and 1% high and 13% for 53 coordination numbers. The index did no better than predicting no change. No formation energy or thermal conductivity was compared.", "properties": {"Young's modulus": {"bar": "missed, with an error in a change of 31%, against a bar of 22% and 143% for predicting no change", "least_change_taken_as_resolved": "37%"}, "dielectric constant κ": {"bar": "missed, with an error in a change of 23%, against a bar of 15% and 40% for predicting no change", "least_change_taken_as_resolved": "27%"}, "mean bond length": {"bar": "missed, with an error in a change of 2.7% among films, against a bar of 2% and 22% for predicting no change", "least_change_taken_as_resolved": "4%"}, "mean coordination number": {"bar": "missed, with an error in a change of 13% (15% among films), against a bar of 10% and 69% for predicting no change", "least_change_taken_as_resolved": "17%"}}, "failed": {"refractive index": "an error in a change of 76%, against a bar of 3.5% and 18% for predicting no change"}}, "caution": "Some of these results are doubtful; see the notes after them.", "atoms_in_the_cell": {"C": 49, "N": 28, "Si": 23}, "density_g_per_cm3": 2.348, "youngs_modulus_gpa": 176.046, "mean_coordination": 3.1, "mean_bond_length_angstrom": 1.632, "formation_energy_ev_per_atom": -0.019, "pressure_gpa": -3.284, "bulk_modulus_gpa": 115.769, "shear_modulus_gpa": 70.613, "hse06_gap_between_levels_at_gamma_ev": 0.325, "failures": ["It gave no response to a field. Its gap in r²SCAN is under 0.25 eV, which is too narrow for a finite field."], "structure_from_the_learned_potential": {"cubic_cell_side_angstrom": 10.478, "positions_angstrom": {"C": [[3.109, 3.382, 7.466], [4.707, 9.004, 5.348], [4.459, 2.873, 7.61], [2.748, 3.853, 6.2], [0.055, 6.08, 0.559], [7.432, 6.267, 3.133], [1.807, 9.322, 7.028], [5.716, 4.889, 0.107], [0.434, 7.325, 6.684], [8.315, 3.155, 1.867], [0.155, 4.222, 9.561], [7.357, 4.663, 8.588], [2.139, 3.395, 8.457], [5.673, 3.275, 7.819], [0.942, 6.927, 5.382], [1.188, 4.003, 1.283], [0.212, 7.486, 0.6], [0.535, 3.267, 0.166], [1.162, 7.769, 4.275], [1.73, 5.17, 3.807], [0.833, 5.047, 7.324], [1.675, 4.789, 6.202], [5.925, 9.329, 4.626], [10.085, 5.472, 9.817], [3.689, 9.898, 5.579], [6.203, 8.278, 3.734], [1.373, 5.601, 5.093], [3.892, 7.121, 8.621], [0.073, 6.236, 7.513], [6.519, 4.881, 9.654], [0.552, 8.655, 7.294], [8.607, 8.368, 3.634], [0.951, 7.251, 2.948], [9.561, 6.349, 8.681], [7.438, 7.684, 3.492], [2.317, 9.841, 0.975], [7.305, 6.41, 7.209], [0.792, 5.293, 1.523], [0.812, 8.045, 1.771], [6.952, 3.083, 1.852], [1.654, 9.054, 4.448], [1.156, 5.902, 2.752], [1.5, 9.299, 1.949], [2.299, 9.417, 5.763], [6.996, 3.369, 7.97], [0.941, 4.12, 8.366], [9.438, 9.216, 3.355], [8.166, 5.82, 8.081], [1.637, 9.852, 3.308]], "N": [[8.484, 5.587, 3.418], [4.109, 4.183, 2.467], [9.197, 1.285, 7.358], [5.612, 1.482, 3.725], [6.92, 0.637, 9.343], [9.408, 0.976, 10.157], [9.079, 3.357, 5.029], [8.364, 8.821, 10.352], [4.272, 6.324, 4.457], [3.986, 7.38, 1.63], [1.388, 0.825, 8.985], [4.026, 6.958, 7.46], [6.214, 5.874, 2.676], [7.694, 0.393, 1.773], [2.654, 9.153, 10.231], [4.182, 0.234, 8.483], [0.618, 1.409, 5.117], [8.29, 0.868, 4.545], [2.844, 1.788, 2.99], [6.438, 6.769, 6.446], [3.031, 2.21, 0.531], [3.844, 0.834, 5.668], [3.59, 3.548, 5.087], [10.292, 9.16, 8.337], [5.436, 8.728, 9.975], [6.392, 0.94, 6.632], [10.308, 1.365, 2.411], [5.051, 0.607, 1.011]], "Si": [[1.87, 2.256, 9.805], [3.519, 4.844, 3.961], [10.182, 0.525, 8.637], [8.938, 0.41, 3.005], [6.66, 0.583, 4.938], [4.951, 7.101, 2.938], [2.568, 10.071, 8.675], [9.724, 2.127, 0.964], [5.702, 4.48, 1.83], [4.828, 7.177, 5.849], [8.057, 10.416, 0.066], [4.027, 1.955, 4.361], [4.076, 8.068, 0.127], [9.517, 1.773, 5.537], [3.407, 0.809, 1.42], [9.604, 8.098, 9.598], [1.133, 1.129, 3.591], [2.767, 3.253, 1.87], [8.757, 3.955, 3.566], [6.247, 1.306, 2.039], [7.517, 1.499, 7.875], [5.405, 10.359, 9.759], [4.745, 1.113, 7.121]]}}, "structure_relaxed_by_dft": {"cubic_cell_side_angstrom": 10.478, "positions_angstrom": {"C": [[3.059, 3.358, 7.487], [4.693, 9.053, 5.334], [4.432, 2.937, 7.713], [2.746, 3.82, 6.205], [0.043, 6.055, 0.564], [7.437, 6.302, 3.117], [1.788, 9.33, 7.029], [5.674, 4.987, 0.123], [0.434, 7.312, 6.706], [8.348, 3.129, 1.882], [0.1, 4.191, 9.566], [7.295, 4.672, 8.59], [2.079, 3.376, 8.462], [5.59, 3.226, 8.142], [0.95, 6.917, 5.394], [1.146, 3.97, 1.305], [0.208, 7.456, 0.599], [0.506, 3.257, 0.178], [1.187, 7.755, 4.289], [1.726, 5.133, 3.816], [0.795, 5.015, 7.313], [1.661, 4.759, 6.204], [5.937, 9.369, 4.645], [10.045, 5.444, 9.831], [3.667, 9.936, 5.581], [6.216, 8.297, 3.759], [1.369, 5.588, 5.102], [3.864, 7.052, 8.591], [0.065, 6.222, 7.517], [6.383, 5.016, 9.595], [0.547, 8.646, 7.316], [8.627, 8.376, 3.543], [0.974, 7.228, 2.967], [9.544, 6.332, 8.69], [7.445, 7.716, 3.441], [2.317, 9.836, 0.955], [7.322, 6.406, 7.18], [0.799, 5.268, 1.525], [0.833, 8.012, 1.766], [6.956, 3.092, 1.83], [1.666, 9.059, 4.451], [1.164, 5.876, 2.768], [1.529, 9.267, 1.94], [2.281, 9.455, 5.763], [6.975, 3.353, 8.133], [0.867, 4.079, 8.356], [9.495, 9.224, 3.375], [8.167, 5.815, 8.069], [1.701, 9.83, 3.3]], "N": [[8.485, 5.614, 3.406], [4.103, 4.187, 2.46], [9.215, 1.282, 7.348], [5.633, 1.508, 3.703], [6.926, 0.641, 9.332], [9.425, 0.942, 10.157], [9.103, 3.373, 5.015], [8.304, 8.796, 10.313], [4.264, 6.334, 4.439], [4.014, 7.417, 1.617], [1.388, 0.819, 8.978], [4.011, 6.944, 7.419], [6.214, 5.896, 2.674], [7.71, 0.386, 1.767], [2.678, 9.167, 10.206], [4.18, 0.289, 8.476], [0.653, 1.407, 5.099], [8.322, 0.864, 4.544], [2.867, 1.783, 2.987], [6.453, 6.752, 6.4], [3.04, 2.221, 0.522], [3.839, 0.879, 5.665], [3.624, 3.555, 5.104], [10.278, 9.144, 8.356], [5.424, 8.724, 9.882], [6.414, 1.003, 6.608], [10.352, 1.321, 2.404], [5.064, 0.582, 0.992]], "Si": [[1.843, 2.247, 9.819], [3.523, 4.851, 3.963], [10.191, 0.507, 8.64], [8.961, 0.403, 3.001], [6.68, 0.604, 4.911], [4.959, 7.128, 2.941], [2.577, 10.081, 8.668], [9.703, 2.087, 0.981], [5.721, 4.489, 1.853], [4.839, 7.222, 5.817], [8.067, 10.39, 0.063], [4.058, 1.976, 4.347], [4.092, 8.064, 0.094], [9.551, 1.796, 5.511], [3.423, 0.805, 1.399], [9.579, 8.074, 9.623], [1.177, 1.108, 3.574], [2.761, 3.241, 1.886], [8.763, 3.985, 3.551], [6.269, 1.332, 1.991], [7.55, 1.47, 7.874], [5.404, 10.366, 9.745], [4.77, 1.125, 7.1]]}}, "notes_on_the_results": {"known_limit": "A later test found that the cells of amorphous C₄₉N₂₈Si₂₃ at 2.348 g/cm³ (a packing of 74) have partly unmixed. On average, C is 69% of the atoms in a cell's richer half and 25% in the other, where a random mix would give about 57% and 41%. The means over the cells may therefore depend on their size, and needn't be a uniform film's. "}, "run_times": ["melt and quenches on learned NEPs in LAMMPS, and an anneal on PET-MAD-S 1.6, 6 runs (100 atoms): 4,523 to 5,701 s each on 4 vCPUs (AMD EPYC).", "r²SCAN+rVV10 relaxation in VASP, 5 runs (100 atoms): 369 to 963 s each on 16 vCPUs (AMD EPYC).", "r²SCAN response to a field in VASP, with no result, 3 runs: 58 to 89 s each on 16 vCPUs (AMD EPYC).", "r²SCAN+rVV10 elastic constants in VASP, 5 runs (100 atoms): 768 to 1,051 s each on 16 vCPUs (AMD EPYC, Intel Xeon).", "HSE06 levels in VASP, 4 runs (100 atoms): 94 to 586 s each on 16 vCPUs (AMD EPYC).", "r²SCAN optical spectrum in VASP, 4 runs (100 atoms): 274 to 740 s each on 16 vCPUs (AMD EPYC, Intel Xeon).", "r²SCAN response to a field in VASP (100 atoms): 2,540 s on 16 vCPUs (AMD EPYC).", "r²SCAN+rVV10 force constants in VASP (100 atoms): 537 s on 16 vCPUs (AMD EPYC)."]}